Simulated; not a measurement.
{"formula": "C7H4AgNO2S2", "space_group": "P2_1/c", "property": "band gap", "method": {"name": "HSE06, without phonons or spin–orbit coupling, but for the values that name the coupling", "program": "dft", "known_error": "In our tests on 80 compounds of Cu or Ag, HSE06 missed the measured gap by 0.35 eV on average, and was usually too narrow."}, "notes": ["HSE06's band edges were sought on its k-mesh, at points where the ground state's bands lie at or near their edges, and where its own levels pointed to a narrower gap. So a place that symmetry doesn't fix is usually taken from those bands, and is only rough.", "Coordinates of k are in the reciprocal axes of the conventional cell."], "values": {"band_gap_eV": 2.58, "gap_type": "indirect, but nearly direct", "valence_top_at": "near k = (0, 0.4, 0)", "conduction_bottom_at": "Γ", "least_direct_gap_eV": 2.61, "least_direct_gap_at": "Γ", "band_gap_with_spin_orbit_eV": 2.57}, "structure": {"cell": {"a": 12.676, "b": 7.908, "c": 8.137, "beta": 99.71}, "sites": [["Ag", "4e", 0.0384, 0.1496, 0.0891], ["C", "4e", 0.1575, 0.672, 0.7528], ["C", "4e", 0.2458, 0.7475, 0.8712], ["C", "4e", 0.2715, 0.5831, 0.3986], ["C", "4e", 0.3108, 0.6232, 0.9567], ["C", "4e", 0.3631, 0.5434, 0.512], ["C", "4e", 0.4026, 0.6597, 0.0679], ["C", "4e", 0.4279, 0.6699, 0.5949], ["O", "4e", 0.2078, 0.1589, 0.5137], ["O", "4e", 0.3333, 0.1717, 0.3152], ["N", "4e", 0.1603, 0.5052, 0.7443], ["H", "4e", 0.2227, 0.4847, 0.3311], ["H", "4e", 0.3836, 0.088, 0.0357], ["H", "4e", 0.4539, 0.5617, 0.1308], ["H", "4e", 0.5003, 0.6374, 0.6799], ["S", "4e", 0.0609, 0.7024, 0.1452], ["S", "4e", 0.2575, 0.0748, 0.3893]], "relaxed_in": "r²SCAN+rVV10", "starting_structure": "a measured one from the Crystallography Open Database"}, "ground_state": {"method": "r²SCAN+rVV10", "program": "dft", "energy_above_hull_meV_per_atom": 299, "band_gap_eV": 1.79, "magnetic_order": "none"}, "notes_on_the_results": {"notes": ["The gap with spin–orbit coupling is HSE06's, less the 0.01 eV that the coupling takes from the gap in r²SCAN on this structure.", "The remaining notes are on the crystal's structure and ground state.", "Its volume ends 5% smaller than in the measured structure from which it began. The calculation leaves out thermal and zero-point expansion."]}, "run_times": {"this_property": ["HSE06 single point with band energies (68 atoms, 12 k-points, bands at 7 k-points): 45 s on 32 vCPUs (AMD EPYC).", "r²SCAN single point, 2 runs (68 atoms): 9 s (12 k-points) and 18 s (48 k-points) on 16 vCPUs (AMD EPYC).", "r²SCAN single point with band energies, 3 runs (68 atoms, 12 k-points): from 13 s (bands at 8 k-points) to 36 s (bands at 59 k-points) on 16 vCPUs (AMD EPYC), summing to 65 s.", "r²SCAN+SOC single point with band energies (68 atoms, 12 k-points, with a search for the band edges over many further k-points): 49 s on 16 vCPUs (AMD EPYC).", "Together these used 62 vCPU-minutes.", "Of these, the runs added for a study of the band edges with spin–orbit coupling (methods run: r²SCAN, r²SCAN+SOC) used 38 vCPU-minutes.", "A calculation may also rest on runs that weren't added for it."]}}